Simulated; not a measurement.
{"material": "amorphous SiO₂/largely crystalline HfO₂ with an oxide layer of 75% Sr and 25% In", "family": "dipole layers between amorphous silica and largely crystalline hafnia", "design": {"dopant": "Sr", "codopant": "In", "share": 25}, "added_cations_1e14_per_cm2": {"In": 1.81, "Sr": 5.44}, "method": "Learned potentials made this structure. NEP89 quenched the two films, and PET-MAD relaxed them, and then, with every mass set to 25 u, melted the middle of the stack at 5000 K, held it at 3200 K for 4.5 ps, cooled it to 1400 K in 9 ps and then to 100 K, and relaxed it. r²SCAN at 500 eV (PAW, Γ point, dipole correction) then relaxed it for up to 12 steps, towards 0.12 eV/Å. Atoms tagged 0 stayed where the potentials put them, and those tagged 2 moved as one body. The undoped stacks' and crystalline oxides' values were calculated beforehand in the DFT code, with the same PAW files. A threshold shift is the vacuum step of a blank, which is the same stack with a layer of HfO₂, less this stack's.", "check_against_measurements": "This method missed its check: for six elements, differences between mean shifts were 0.32 V off, where 0.25 was allowed and predicting no change gives 0.44. That supports a large change's direction, and not its size. The other quantities are unchecked. No measured shift was compared for In. Measured with Sr alone, in other stacks: the most negative of five caps of unknown dose (Kirsch et al., Applied Physics Letters, 2008), whose shifts were 0.25 to 0.6 V in size (Sivasubramani et al., VLSI Symposium 2007).", "limits": "There is no silicon channel, gate metal or fixed charge, and the layer was put at the interface by hand. The potentials have no explicit long-range electrostatics. PET-MAD's energies favour large dipoles more than r²SCAN's do, so it probably exaggerates differences between layers. The slab's free faces can set its gap. The melt's height is fixed by an assumed volume for each oxide, which the added thickness mostly repeats.", "note": "This is one small glass. Its step scatters from glass to glass by 0.6 to 1.2 V, depending on the layer, so only the mean of many is a prediction. A state's shares are as the DFT code divides it among the atoms, and another division would give other shares.", "zero_of_the_shifts": "The blank only adds HfO₂ to HfO₂, which should shift nothing, yet its vacuum step lies 0.26 ± 0.05 V from that of the stack with no layer, for an unknown cause. So the zero of these shifts is unsure by about that much, and those from the blank were mostly more negative than the measured ones.", "threshold_shift_of_all_cells_V": {"mean": -1.067, "standard_error": 0.08, "cells": 127, "mean_from_the_stack_with_no_layer": -0.805}, "r2SCAN": {"vacuum_step_hafnia_less_silica_eV": -1.583, "slab_gap_eV": 3.477, "highest_filled_state_shares": {"O": 0.94, "Si": 0.05, "Hf": 0.0, "Sr": 0.01, "In": 0.0}, "lowest_empty_state_shares": {"O": 0.52, "Si": 0.03, "Hf": 0.28, "Sr": 0.04, "In": 0.13}, "threshold_shift_V": 0.188, "largest_force_left_eV_per_angstrom": 0.081, "dopants": {"In": {"effective_coordination_number": 5.15, "oxygen_bond_angstrom": 2.138, "share_of_its_oxygens_on_Si": 0.36, "share_of_its_oxygens_on_Hf": 0.64}, "Sr": {"effective_coordination_number": 5.63, "oxygen_bond_angstrom": 2.536, "share_of_its_oxygens_on_Si": 0.65, "share_of_its_oxygens_on_Hf": 0.48}}, "Si_O_Si_bridges": 39, "oxygens_on_one_Si": 18, "O_O_bonds": 0}, "structure_from_the_learned_potentials": {"cell_angstrom": [10.5, 10.5, 29.0], "elements": "O O Si O Si O O O O O Si Si O O O O O O O Si O O Si O O O O O Si O O O O Si O Si O Si O O Si O O O Si O O O Si O Si Si Si Si Si O O O O O O O O O Si Si Si Si O Si O Si O O O Hf O O O O O O O Hf Hf O O O O O Hf Hf O O O O O O Hf Hf O O Hf O Hf O O Hf Hf O Hf Hf O O Hf O Hf O O Hf O O O O O O Hf O Hf O O Hf O O O Hf O Hf Hf O O Hf Hf O Sr O O O O In Sr In O Sr O O Sr Sr O O Sr", "tags": "11101100100001111100010011001010101110101001101101000000001100000111111121221212111222211121221111211111122112211222122221212222112211121122211211111111111111111", "positions_angstrom": [[1.762, 5.743, 11.658], [10.466, 4.82, 9.859], [2.553, 0.138, 9.431], [2.556, 7.418, 8.775], [1.411, 9.5, 13.742], [0.172, 8.498, 13.252], [2.048, 0.667, 7.948], [3.734, 3.728, 6.014], [1.289, 9.636, 9.873], [0.396, 8.59, 7.73], [4.088, 7.032, 8.425], [5.14, 9.681, 6.896], [4.251, 5.845, 7.337], [1.936, 3.211, 11.906], [5.893, 3.0, 18.678], [5.17, 3.244, 14.555], [0.239, 7.417, 10.12], [4.428, 8.401, 18.864], [7.866, 5.01, 7.625], [4.957, 4.532, 6.699], [5.914, 10.472, 8.097], [8.347, 0.019, 9.162], [1.022, 4.642, 8.588], [4.654, 8.32, 7.635], [7.218, 1.536, 11.024], [6.756, 8.955, 10.363], [7.579, 8.41, 7.926], [7.849, 2.363, 8.365], [7.343, 1.25, 12.667], [9.134, 9.117, 5.854], [7.428, 2.805, 13.355], [1.551, 3.405, 7.676], [6.764, 4.441, 9.956], [1.189, 8.236, 9.078], [5.904, 8.218, 16.618], [0.284, 6.041, 10.965], [6.9, 5.086, 14.626], [7.139, 3.821, 8.445], [4.25, 4.475, 11.264], [9.204, 5.132, 5.482], [2.644, 4.471, 11.064], [6.347, 9.361, 5.82], [3.873, 10.435, 6.222], [2.417, 4.692, 9.474], [6.423, 6.316, 13.608], [7.524, 7.031, 5.739], [6.279, 5.871, 12.032], [2.494, 1.398, 10.438], [2.306, 0.413, 6.364], [3.84, 9.809, 9.747], [7.704, 5.474, 6.077], [7.001, 9.549, 8.92], [0.225, 5.644, 5.87], [2.143, 3.384, 6.134], [7.676, 8.526, 6.301], [5.615, 3.677, 7.916], [6.231, 4.824, 5.67], [2.024, 1.841, 5.631], [4.912, 6.527, 9.773], [9.712, 1.907, 10.394], [0.423, 7.21, 5.414], [0.58, 5.734, 7.464], [1.295, 9.807, 5.699], [1.266, 4.502, 5.305], [0.193, 8.676, 6.139], [5.574, 5.308, 10.694], [6.73, 3.45, 14.697], [8.317, 1.539, 9.751], [9.706, 6.018, 12.127], [4.71, 7.531, 17.532], [3.33, 7.428, 16.743], [2.29, 1.537, 12.021], [9.106, 7.086, 21.86], [8.852, 0.768, 13.023], [7.356, 9.839, 23.633], [5.609, 8.55, 23.254], [2.861, 8.713, 13.652], [2.11, 4.566, 21.67], [3.783, 5.836, 20.052], [3.86, 2.156, 23.692], [8.984, 7.603, 16.106], [3.508, 3.643, 18.828], [5.612, 6.149, 17.924], [9.112, 3.307, 23.258], [0.358, 0.722, 22.159], [5.614, 4.558, 21.673], [0.362, 2.156, 23.687], [0.34, 5.974, 20.051], [3.692, 1.696, 16.191], [0.569, 3.46, 19.681], [9.107, 8.551, 23.252], [0.215, 1.92, 18.496], [3.853, 9.84, 23.628], [7.357, 7.398, 23.68], [2.03, 1.184, 18.206], [9.762, 4.917, 14.531], [8.685, 2.946, 18.902], [7.319, 5.463, 19.977], [7.358, 5.967, 22.154], [7.34, 1.836, 17.888], [7.452, 0.52, 19.92], [1.176, 2.762, 14.468], [5.427, 4.756, 19.498], [4.059, 0.624, 19.926], [0.146, 7.038, 17.264], [3.855, 7.4, 23.68], [3.858, 4.595, 23.626], [2.021, 4.864, 19.472], [3.964, 1.786, 18.219], [0.353, 9.841, 23.624], [3.856, 5.969, 22.154], [9.125, 9.796, 19.45], [0.044, 8.56, 18.528], [7.362, 2.154, 23.695], [3.858, 0.722, 22.166], [0.36, 4.597, 23.621], [9.611, 6.896, 14.051], [5.612, 9.809, 21.675], [2.108, 7.088, 21.856], [5.612, 3.304, 23.26], [2.111, 1.836, 21.872], [2.747, 4.77, 14.968], [5.608, 7.082, 21.863], [9.062, 5.892, 17.926], [2.105, 9.812, 21.67], [9.11, 4.561, 21.67], [2.111, 3.308, 23.256], [5.611, 1.833, 21.878], [3.276, 2.785, 14.622], [7.616, 8.456, 18.878], [9.108, 1.837, 21.874], [7.359, 0.719, 22.167], [0.163, 0.476, 20.032], [0.877, 6.758, 15.364], [5.717, 0.558, 17.663], [2.107, 8.552, 23.249], [1.306, 5.38, 17.604], [0.796, 4.376, 15.628], [0.357, 5.971, 22.148], [7.362, 4.595, 23.628], [9.102, 9.812, 21.673], [9.227, 4.703, 19.593], [7.498, 7.188, 17.415], [0.358, 7.401, 23.676], [2.214, 9.467, 19.318], [7.69, 7.327, 13.696], [7.356, 2.667, 16.023], [9.103, 0.576, 17.794], [5.031, 7.035, 14.001], [5.756, 9.83, 19.501], [4.925, 10.188, 15.227], [3.066, 6.848, 14.75], [0.05, 2.944, 16.81], [9.766, 3.355, 12.346], [1.303, 0.298, 12.561], [1.167, 10.061, 15.199], [9.645, 9.748, 11.269], [4.939, 9.113, 11.715], [6.192, 0.299, 13.252], [3.496, 1.479, 13.084], [9.926, 1.079, 15.232]]}, "structure_after_r2SCAN": {"cell_angstrom": [10.5, 10.5, 29.0], "elements": "O O Si O Si O O O O O Si Si O O O O O O O Si O O Si O O O O O Si O O O O Si O Si O Si O O Si O O O Si O O O Si O Si Si Si Si Si O O O O O O O O O Si Si Si Si O Si O Si O O O Hf O O O O O O O Hf Hf O O O O O Hf Hf O O O O O O Hf Hf O O Hf O Hf O O Hf Hf O Hf Hf O O Hf O Hf O O Hf O O O O O O Hf O Hf O O Hf O O O Hf O Hf Hf O O Hf Hf O Sr O O O O In Sr In O Sr O O Sr Sr O O Sr", "tags": "11101100100001111100010011001010101110101001101101000000001100000111111121221212111222211121221111211111122112211222122221212222112211121122211211111111111111111", "positions_angstrom": [[1.769, 5.844, 11.606], [10.484, 4.816, 9.875], [2.544, 0.156, 9.428], [2.556, 7.418, 8.775], [1.243, 9.729, 13.61], [0.023, 8.728, 13.1], [2.048, 0.667, 7.948], [3.734, 3.728, 6.014], [1.304, 9.634, 9.884], [0.396, 8.59, 7.73], [4.088, 7.032, 8.425], [5.14, 9.681, 6.896], [4.251, 5.845, 7.337], [1.976, 3.326, 11.865], [5.609, 3.558, 18.42], [4.958, 3.51, 14.201], [0.197, 7.434, 10.065], [4.126, 8.961, 18.516], [7.866, 5.01, 7.625], [4.957, 4.532, 6.699], [5.914, 10.472, 8.097], [8.339, 0.04, 9.129], [1.022, 4.642, 8.588], [4.654, 8.32, 7.635], [7.176, 1.616, 10.933], [6.768, 8.994, 10.378], [7.579, 8.41, 7.926], [7.849, 2.363, 8.365], [7.242, 1.471, 12.587], [9.134, 9.117, 5.854], [7.278, 3.074, 13.164], [1.551, 3.405, 7.676], [6.78, 4.448, 9.945], [1.189, 8.236, 9.078], [5.598, 8.715, 16.279], [0.272, 6.089, 10.928], [6.658, 5.366, 14.54], [7.139, 3.821, 8.445], [4.262, 4.538, 11.226], [9.204, 5.132, 5.482], [2.666, 4.58, 11.017], [6.347, 9.361, 5.82], [3.873, 10.435, 6.222], [2.431, 4.752, 9.433], [6.259, 6.538, 13.449], [7.524, 7.031, 5.739], [6.309, 5.94, 11.94], [2.456, 1.454, 10.393], [2.306, 0.413, 6.364], [3.851, 9.868, 9.748], [7.704, 5.474, 6.077], [7.001, 9.549, 8.92], [0.225, 5.644, 5.87], [2.143, 3.384, 6.134], [7.676, 8.526, 6.301], [5.615, 3.677, 7.916], [6.231, 4.824, 5.67], [2.024, 1.841, 5.631], [4.938, 6.553, 9.739], [9.699, 1.925, 10.373], [0.423, 7.21, 5.414], [0.58, 5.734, 7.464], [1.295, 9.807, 5.699], [1.266, 4.502, 5.305], [0.193, 8.676, 6.139], [5.596, 5.341, 10.643], [6.506, 3.734, 14.463], [8.308, 1.56, 9.712], [9.679, 6.117, 12.066], [4.437, 8.025, 17.235], [3.06, 7.788, 16.477], [2.21, 1.637, 11.953], [8.802, 7.668, 21.592], [8.74, 1.015, 13.001], [7.052, 10.421, 23.366], [5.305, 9.132, 22.986], [2.694, 8.989, 13.442], [1.806, 5.148, 21.402], [3.492, 6.43, 19.781], [3.556, 2.738, 23.424], [8.786, 8.136, 15.83], [3.241, 4.206, 18.643], [5.372, 6.687, 17.661], [8.808, 3.889, 22.99], [0.054, 1.304, 21.892], [5.31, 5.14, 21.405], [0.058, 2.738, 23.419], [0.047, 6.558, 19.773], [3.387, 2.27, 16.011], [0.261, 4.03, 19.486], [8.803, 9.133, 22.984], [-0.087, 2.471, 18.341], [3.549, 10.422, 23.36], [7.053, 7.98, 23.412], [1.74, 1.765, 18.016], [9.45, 5.234, 14.475], [8.393, 3.503, 18.663], [7.025, 6.031, 19.733], [7.054, 6.549, 21.886], [7.051, 2.326, 17.709], [7.153, 1.057, 19.662], [0.92, 3.121, 14.28], [5.136, 5.322, 19.238], [3.763, 1.165, 19.692], [-0.116, 7.528, 17.023], [3.551, 7.982, 23.412], [3.554, 5.178, 23.358], [1.735, 5.41, 19.245], [3.681, 2.354, 18.017], [0.049, 10.423, 23.356], [3.552, 6.551, 21.886], [8.842, 10.297, 19.196], [-0.245, 9.084, 18.264], [7.058, 2.736, 23.427], [3.554, 1.304, 21.898], [0.056, 5.179, 23.353], [9.41, 7.163, 13.873], [5.308, 10.391, 21.407], [1.804, 7.671, 21.588], [5.308, 3.886, 22.992], [1.807, 2.418, 21.604], [2.528, 5.13, 14.76], [5.304, 7.664, 21.596], [8.749, 6.448, 17.666], [1.801, 10.394, 21.402], [8.806, 5.143, 21.402], [1.807, 3.89, 22.988], [5.307, 2.415, 21.611], [3.03, 3.19, 14.351], [7.311, 9.018, 18.544], [8.804, 2.419, 21.606], [7.055, 1.301, 21.899], [-0.124, 0.984, 19.793], [0.635, 7.064, 15.15], [5.4, 1.085, 17.448], [1.803, 9.134, 22.981], [0.99, 5.819, 17.384], [0.556, 4.76, 15.46], [0.053, 6.553, 21.88], [7.058, 5.177, 23.36], [8.798, 10.394, 21.406], [8.921, 5.27, 19.331], [7.236, 7.758, 17.067], [0.054, 7.983, 23.408], [1.915, 10.024, 19.056], [7.483, 7.595, 13.532], [7.076, 2.976, 15.801], [8.83, 1.084, 17.595], [4.824, 7.233, 13.67], [5.45, 10.35, 19.242], [4.626, 10.771, 15.043], [2.878, 7.164, 14.497], [-0.239, 3.361, 16.604], [9.677, 3.459, 12.286], [1.102, 0.523, 12.474], [1.018, 10.25, 15.089], [9.56, 9.897, 11.204], [4.938, 9.238, 11.735], [6.071, 0.558, 13.164], [3.323, 1.553, 13.104], [9.805, 1.336, 15.174]]}, "run_times": ["melt and quench of 2 cells with the learned potential PET-MAD, 64 runs (161 atoms): 3,834 to 8,552 s each on 4 vCPUs (AMD EPYC).", "r²SCAN relaxation, 128 runs (161 atoms): 103 to 1,333 s each on 16 vCPUs (AMD EPYC, Intel Xeon).", "HSE06 single point, 4 runs (161 atoms): 414 to 574 s each on 16 vCPUs (AMD EPYC)."]}